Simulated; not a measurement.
{"formula": "V5O9", "space_group": "P-1", "property": "relaxed structure and ground state", "method": {"name": "RPBE", "program": "dft", "in_general": "The crystal is relaxed with density functional theory in a plane-wave PAW code, using RPBE, a GGA functional, with spin. DFT starts from a learned potential's guess (PET-MAD or PET-OMat) where that lies near the starting structure, and from the starting structure too where the guess goes far. A few collinear magnetic orders are tried wherever a moment survives, and the relaxation keeps the starting symmetry unless such an order lowers it. All this is at 0 K, for perfectly ordered crystals, without zero-point energy, spin–orbit coupling, a Hubbard U or long-range dispersion forces.", "caveats": ["The ground state's runs didn't search the filling of the open d or f shell, so a state of lower energy, perhaps with a gap, may have been missed."]}, "values": {"volume_Å3_per_atom": 10.45, "density_g_per_cm3": 4.53, "formation_energy_eV_per_atom": -2.182, "band_gap_eV": 0.0, "magnetic_order": "ferromagnetic", "net_spin_moment_μB_per_formula_unit": 7.0, "largest_atomic_spin_moment_μB": 1.3}, "structure": {"cell": {"a": 5.559, "b": 7.117, "c": 8.481, "alpha": 69.31, "beta": 75.27, "gamma": 70.62}, "sites": [["V", "1a", 0, 0, 0], ["V", "1c", 0, 0.5, 0], ["V", "2i", 0.2833, 0.1716, 0.5815], ["V", "2i", 0.2799, 0.674, 0.5763], ["V", "2i", 0.3448, 0.6674, 0.2005], ["V", "2i", 0.3426, 0.1601, 0.2069], ["O", "2i", 0.0277, 0.685, 0.7592], ["O", "2i", 0.0574, 0.7081, 0.4234], ["O", "2i", 0.0931, 0.6935, 0.0768], ["O", "2i", 0.2567, 0.9645, 0.1401], ["O", "2i", 0.2866, 0.9944, 0.7988], ["O", "2i", 0.3127, 0.9696, 0.4606], ["O", "2i", 0.3733, 0.3455, 0.9787], ["O", "2i", 0.4124, 0.3534, 0.3201], ["O", "2i", 0.4162, 0.3672, 0.6326]], "relaxed_in": "RPBE", "starting_structure": "a measured one from the Crystallography Open Database", "before_relaxation": {"space_group": "P-1", "cell": {"a": 5.472, "b": 7.002, "c": 8.352, "alpha": 69.5, "beta": 75.09, "gamma": 71.01}, "sites": [["V", "1a", 0, 0, 0], ["V", "1c", 0, 0.5, 0], ["V", "2i", 0.2776, 0.1763, 0.5753], ["V", "2i", 0.2829, 0.6731, 0.5795], ["V", "2i", 0.3466, 0.6634, 0.203], ["V", "2i", 0.35, 0.1549, 0.208], ["O", "2i", 0.0272, 0.6879, 0.7593], ["O", "2i", 0.063, 0.7005, 0.4184], ["O", "2i", 0.085, 0.6939, 0.0793], ["O", "2i", 0.2566, 0.9657, 0.1373], ["O", "2i", 0.2822, 0.9892, 0.8004], ["O", "2i", 0.3109, 0.9667, 0.4596], ["O", "2i", 0.3743, 0.3509, 0.977], ["O", "2i", 0.4056, 0.3499, 0.3226], ["O", "2i", 0.4173, 0.3655, 0.6333]]}}, "measured": ["Measured at an unlisted temperature: a = 5.472 Å, b = 7.002 Å, c = 8.352 Å, α = 69.50°, β = 75.09° and γ = 71.01° (Journal of Solid State Chemistry, 1991; COD 1008536). The relaxed volume is 4.6% larger. In the measured cell, the relaxed fractional coordinates put every atom within 0.08 Å of its measured place."], "notes_on_the_results": {"notes": ["Relaxed V₅O₉: space group P-1, 28 atoms in the primitive cell, 10.45 Å³ per atom, 4.53 g/cm³", "Neighbours: V1, V2, V3, V4, V5 and V6 have 6 O at 1.81 to 2.21 Å [VO₆ octahedron, uneven bonds, angles 76 to 106°]. O1, O3, O4, O5 and O7 have 3 V at 1.81 to 2.02 Å. O2 has 3 V (1 at 1.81, 1 at 1.91 and 1 at 2.18 Å, the nearest two 133° apart). O6 and O9 have 4 V at 1.98 to 2.14 Å. O8 has 4 V at 2.04 to 2.21 Å. The shortest V–V distance is 2.82 Å.", "Formation energy: −2.182 eV per atom, from bcc V (space group Im-3m) and O₂ molecules.", "Magnetism: ferromagnetic, with a net moment of 7.00 μB per formula unit (μ₀M = 0.558 T). The moments within atomic spheres, whose radii are about 0.4 of each atom's shortest bond and so grow with it, are V1 1.26, V2 1.30, V3 0.92, V4 1.06, V5 1.10, V6 1.23, O1 −0.10, O2 −0.09, O3 −0.07, O4 −0.10, O5 −0.08, O6 −0.04, O7 −0.08 μB.", "This is the lowest state found from 45 collinear starts. On the structure relaxed from parallel spins, rougher runs with fewer k-points give the states these energies in meV per V, by the share of pairs that are opposed: parallel, 0; none of V1–V5 at 2.82 Å, all of V3–V4 at 2.82 Å, none of V3–V6 at 2.96 Å, none of V4–V5 at 3.04 Å, all of V3–V4 at 3.41 Å, none of V2–V4 at 3.49 Å and none of V4–V6 at 3.51 Å, +33; none of V1–V5 at 2.82 Å, none of V3–V4 at 2.82 Å, all of V3–V6 at 2.96 Å, none of V4–V5 at 3.04 Å, none of V3–V4 at 3.41 Å, none of V2–V4 at 3.49 Å and none of V4–V6 at 3.51 Å, +43; all of V1–V5 at 2.82 Å, none of V3–V4 at 2.82 Å, all of V3–V6 at 2.96 Å, none of V4–V5 at 3.04 Å, none of V3–V4 at 3.41 Å, none of V2–V4 at 3.49 Å and none of V4–V6 at 3.51 Å, +75. With each relaxed and with the full k-points, the best other state lies 25 meV per V higher. The list leaves out further states, from +45 up.", "Band gap (RPBE): none, so it is a metal. The density of states at the Fermi level, averaged over about 0.1 eV, is 0.42 per eV per atom. Its spin polarisation is 100%, in favour of the majority spin. It is a half-metal: the minority spin has a gap of 2.79 eV, with the Fermi level 2.41 eV above the gap's lower edge."]}, "run_times": {"this_calculation": ["The learned potential PET-OMat, first guess at the structure, which DFT may not use (28 atoms): 11 s on 4 vCPUs (AMD EPYC).", "RPBE single point, 35 runs: from 8 s (28 atoms, 72 k-points, spin-polarised, light settings) to 1.7 min (56 atoms, 180 k-points, spin-polarised) on 16 vCPUs, summing to 18 min.", "RPBE relaxation, 4 runs (spin-polarised): from 59 s (28 atoms, 140 k-points, 8 steps) to 2.7 min (56 atoms, 80 k-points, 7 steps) on 16 vCPUs (AMD EPYC), summing to 7.2 min.", "RPBE single point, 19 runs (spin-polarised, light settings): from 86 s (28 atoms, 72 k-points) to 15 min (56 atoms, 40 k-points) on 16 vCPUs, summing to 96 min.", "RPBE single point (56 atoms, 40 k-points, spin-polarised, light settings): 3.9 min on 32 vCPUs (AMD EPYC).", "RPBE single point with band energies, 3 runs (28 atoms, 336 k-points, spin-polarised): from 55 s (bands at 214 k-points) to 73 s (bands at 213 k-points) on 16 vCPUs, summing to 3.3 min.", "Together these used 35 vCPU-hours."]}}